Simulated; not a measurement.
{"formula": "CaNi2O4", "space_group": "C2/m", "property": "refractive index and optical absorption", "method": {"name": "r²SCAN+U by independent particles, moved to HSE06's gap, without excitons, local fields, phonons or spin–orbit coupling", "program": "dft", "known_error": "We have no test on magnets, and in our tests on 54 other crystals with direct gaps over 1.2 eV, it missed the refractive index measured below the gap by 3% on average."}, "notes": ["HSE06 can hold up moments and open a false gap in a compound that is really a metal, as many with one d electron or a mixed valence are.", "The onsets share the error of HSE06's gap. In our tests on 44 magnetic insulators of 3d metals, HSE06 missed the measured gap, mostly an edge of absorption, by 0.7 eV on average, and was usually too wide.", "Coordinates of k are in the reciprocal axes of the conventional cell.", "The remaining notes are on the crystal's structure and ground state.", "In our tests on oxides, the gap in r²SCAN with a U missed measured ones by 0.5 eV on average, and was about as often too wide as too narrow.", "r²SCAN+U can choose the wrong magnetic order, or give one to a crystal that really has none."], "caution": "Some of these results are doubtful; see the notes after them.", "values": {"refractive_index_at_long_wavelengths": 2.4, "electronic_permittivity": 5.75, "refractive_index_at_589_nm": 2.76, "refractive_index_at_589_nm_by_polarisation": {"at 25° from c": 2.58, "along b": 2.78, "at 13° from a": 2.91}, "birefringence_at_long_wavelengths": 0.104, "birefringence_at_589_nm": 0.333, "abbe_number": null, "onset_of_direct_absorption_at_1_per_μm_eV": 2.01, "onset_above_band_gap_eV": 0.31, "onset_of_direct_absorption_at_10_per_μm_eV": 2.51, "direct_absorption_at_589_nm_per_μm": 2.0, "efficiency_of_an_ideal_solar_cell_0.5_μm_thick_by_direct_absorption_percent": 19.0}, "structure": {"cell": {"a": 10.256, "b": 6.291, "c": 6.159, "beta": 127.67}, "sites": [["Ca", "4i", 0.3934, 0, 0.6548], ["Ni", "2a", 0, 0, 0], ["Ni", "2c", 0, 0, 0.5], ["Ni", "4e", 0.25, 0.25, 0], ["O", "4i", 0.2259, 0, 0.2151], ["O", "4i", 0.2762, 0, 0.8536], ["O", "8j", 0.0206, 0.1958, 0.7504]], "relaxed_in": "r²SCAN+U (U = 2.4 eV on Ni)", "starting_structure": "a calculated one from the Materials Project"}, "ground_state": {"method": "r²SCAN+U", "program": "dft", "energy_above_hull_meV_per_atom": 98, "magnetic_order": "ferromagnetic"}, "notes_on_the_results": {"notes": ["Every transition is moved up by 1.48 eV, which makes the least direct gap 1.88 eV, as in HSE06. The band gap in HSE06 is 1.70 eV, and without phonons nothing is absorbed between the two.", "The transition across r²SCAN+U's least direct gap, at the zone-boundary point k = (0, 0, 0.5), is forbidden or nearly so: its Kane energy 2|p|²/m is under 0.01 eV. The first transition at that point whose mean Kane energy is 1 eV or more lies 2.02 eV higher.", "Some polarisation reaches 1 per μm at 1.96 eV, and at 2.31 eV all of them do, a spread of 0.35 eV. The first polarisation lies along b and the last nearly perpendicular to the ab plane, 90° apart.", "Up to 9 eV, the mean ε₂, smoothed by 0.1 eV, has peaks of 2.7 at 2.8 eV, 7.4 at 4.1 eV, 6.9 at 4.9 eV and 3.3 at 8.8 eV.", "Light of 589 nm lies above the direct gap, so the index there is the real part of a complex one, which we haven't tested and which can change fast with the wavelength. The mean index rises by 0.1523 from 656 to 486 nm, for an Abbe number of 11.6, which doesn't count, since the crystal absorbs at or near those wavelengths.", "Sunlight (AM1.5G) offers 22.4 mA/cm² above the band gap of 1.70 eV, of which a film 500 nm thick on a mirror, with no reflection at its front, absorbs 14.8 by direct transitions. With only the radiative loss of a perfect absorber with that gap, a film's efficiency would be 19.0%. That is as uncertain as the absorption near the edge.", "The shift exceeds the gap that it corrects, so the strength of the absorption near the edge is uncertain. Where that absorption is strong, the index is uncertain too, even at long wavelengths. In a magnet one shift for all transitions is crude, and those within an ion's own shell, which colour many such crystals, are missing.", "The remaining notes are on the crystal's structure and ground state.", "Another structure of this formula, one from the Materials Project in space group Pnma, lies 88 meV per atom below the crystal."]}, "run_times": {"this_property": ["HSE06 single point with band energies (14 atoms, 48 k-points, bands at 4 k-points, spin-polarised): 35 s on 16 vCPUs (AMD EPYC).", "r²SCAN+U single point with independent-particle optics (14 atoms, 240 k-points, 120-point k-mesh for the optics, 139 bands, k·p interpolation between the k-points, spin-polarised): 49 s on 16 vCPUs (Intel Xeon).", "r²SCAN+U single point with independent-particle optics (14 atoms, 240 k-points, 1 k-point for the optics, 47 empty bands, spin-polarised): 53 s on 16 vCPUs (AMD EPYC).", "Together these used 37 vCPU-minutes."]}}